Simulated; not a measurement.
{"step": "SiH3Cl* → SiH2Cl* + H*", "covered_by": "Pt*, 28 in the cell, or 17.7 a nm²", "face": "PtSi(011)", "about": "Part of a network of reactions for the thermal atomic layer deposition of PtSi on itself. The slab was cut from the crystal at rev-vdW-DF2's lattice (a = 5.657, b = 3.626, c = 5.967 Å), and is 8.2 Å thick, with its lowest 50% of atoms held and Si outermost. In rev-vdW-DF2 it had the lowest surface energy of 37 endings of 9 low-index faces that aren't polar, each in its smallest cell, at chemical potentials midway between those of the film's equilibria with its two neighbouring solids. In rev-vdW-DF2's tests of this slab with Cl, CO and an adatom, a finer k-mesh than the energies' moved an energy of adsorption by up to 0.02 eV (1.4%), and more held layers by 0.11 eV (9.7%), where the percentages are of those energies' mean size.", "method": "Plane-wave PAW DFT in our DFT code. rev-vdW-DF2 made the structures and vibrations, from starts that learned potentials proposed, and r²SCAN+rVV10, optB88-vdW and RPBE are single points on those structures. optB88-vdW is close kin to rev-vdW-DF2, so their agreement shows little. RPBE has no dispersion, so it binds large fragments too weakly, to the slab and to each other. A star marks what is adsorbed. Energies are electronic, with no zero-point energy unless they say so. PET-MAD ran with D3 dispersion. The slab is Pt48Si48, with its lowest 48 atoms held, in a cell of 1.58 nm² by 27.5 Å, with a dipole correction. Its k-mesh is 2×2 shifted for structures and 2×2 shifted for energies, which are extrapolated from a Gaussian smearing of 0.2 eV. Each energy had a search for lower electronic states. rev-vdW-DF2's also tested for a magnet, and the other methods have spin only where it found one. In a bond or a structure the slab's atoms are marked (s) and the layer's (l), and z is from the slab's highest atom under the layer alone. Atoms count as bonded within 1.22 times the sum of their covalent radii plus 0.1 Å, and hollows of different stacking aren't told apart. Wavenumbers are with the slab held still, so by the reduced mass the stretch of a bond to one of its atoms is too low, by up to about half where that atom is much the lighter. The layer is held still too, so the stretch of a heavy atom's bond to one of its light atoms can be several times too low. The layer serves as the surface. Its atoms stay near their places in the lowest arrangement found in which all touch the slab, and none of the slab's moves by over about 1.8 Å. Each energy is taken against that layer alone. Whatever the equation names is added to the whole layer. Whether such a layer would form, or last at a process's temperature, isn't tested here. Each reactant and product is at its lowest found, in a cell of its own with the whole layer. But SiH3Cl* was sought by landing the free molecule, so a lower form may lie behind a barrier. A path may pass through such a form, and the values still count from the given one.", "the_layer_alone_in_rev-vdW-DF2": {"copies_by_their_bonds": {"Pt to 1 Si": 14, "Pt to 1 Pt and 2 Si": 4, "Pt to 2 Pt and 1 Si": 4, "Pt to 1 Pt and 1 Si": 4, "Pt to 3 Pt and 2 Si": 2}, "contacts_of_bonding_length_between_copies": {"Pt–Pt": 84}, "it_rebuilds_the_face": "It moves atoms of the slab by up to about 1.1 Å."}, "search": "The learned potential PET-MAD began 18 scans and 40 guesses with the bonds half made, and refined the lowest. DFT tried 2 of its lowest paths, and a lower one may exist. Moves between sites are taken to be faster than the step.", "known_errors": ["Against 15 barriers of small molecules on Ru, Rh, Ir and NiAl, derived from measurements (three are those of functionals that match molecular beams, one of them RPBE), the mean absolute error was 0.41 eV (46% of the mean size) in rev-vdW-DF2, 0.50 (55%) in r²SCAN+rVV10, 0.35 (39%) in optB88-vdW and 0.16 (18%) in RPBE. On average rev-vdW-DF2 put the 7 from the gas 0.56 eV (77%) too low, the 5 splittings on the surface 0.29 eV (31%) too low and the 3 recombinations 0.28 eV (22%) too high. In rev-vdW-DF2, 29 differences between them of over 0.2 eV (0.87 on average) were 58% off, and 86% had the right sign. So rev-vdW-DF2 missed our pass mark (0.2 eV and 25%, with differences under 50% off and 85% right in sign). RPBE met it. Trends between faces are barely tested. No measured case had a halogen, a precursor or a large ligand, or was on Mo or a silicide.", "That check is of clean faces. Among spectators only two values were checked, water's binding among O on Ru and CO's barrier to burning among O on Rh (with 0.44 of a layer, against the measured 0.5), and the mean absolute error was 0.18 eV (20% of the mean size) in rev-vdW-DF2, 0.33 (37%) in r²SCAN+rVV10, 0.18 (21%) in optB88-vdW and 0.27 (30%) in RPBE. These are too few for a pass.", "A lower arrangement may exist. A fragment that is no step's reactant has seldom had such a start.", "Of 161 random states and tops on covered faces, a search twice as long from another seed found one lower by over 0.1 eV for 29 (18%), by 1.12 eV at most, and only a higher one for 25. It found one for 1 of the 2 that had none.", "In 14 random cases with no spin in the narrower cells, VASP's r²SCAN+rVV10 gave the saddles' heights over their two ends within 0.008 eV of this program's on average (1.0% of their mean size), and 0.04 eV at worst."], "outcome": "On the lowest proposed path DFT couldn't converge this step's saddle, so the barrier is only an estimate, which may be too high or too low. The top is no stationary point: DFT relaxed it with its reacting coordinates held where PET-MAD's path was highest, and with springs on any other bond within the adsorbate that was about to part. ", "top_above_the_reactants_eV": {"clean": {"rev-vdW-DF2": 0.33, "r²SCAN+rVV10": 0.29, "optB88-vdW": 0.4, "RPBE": 0.37}}, "top_above_the_free_molecule_eV": {"clean": {"rev-vdW-DF2": 0.01, "r²SCAN+rVV10": -0.06, "optB88-vdW": 0.0, "RPBE": 0.56}}, "top_above_the_products_eV": {"clean": {"rev-vdW-DF2": 1.64, "r²SCAN+rVV10": 1.88, "optB88-vdW": 1.64, "RPBE": 1.72}}, "reaction_energy_eV": {"covered": {"rev-vdW-DF2": -1.29, "r²SCAN+rVV10": -1.37, "optB88-vdW": -1.17, "RPBE": -1.33, "range": "0.20 eV, 16% of their mean size (0.20 eV without RPBE)", "signs": "agree"}, "clean": {"rev-vdW-DF2": -1.31, "r²SCAN+rVV10": -1.59, "optB88-vdW": -1.24, "RPBE": -1.35}}, "in_rev-vdW-DF2": {"apart": {"SiH3Cl*": "H to 1 Pt", "H*": "H to 2 Pt", "SiH2Cl*": "Si to 2 Pt; Cl to 1 Pt"}, "at_the_top": {"bonds_to_the_slab_Å": {"Cl5–Pt(l)": [2.73]}, "own_bonds_Å": {"Si1–H2": 1.49, "Si1–H3": 1.5, "Si1–H4": 1.51, "Si1–Cl5": 2.1}, "bader_charge_e": 0.1, "bader_charges_e": {"Si1": 2.62, "H2": -0.62, "H3": -0.61, "H4": -0.59, "Cl5": -0.69}, "work_function_eV": {"the_layer_alone": 5.58, "with_it": 5.21}, "wavenumbers_cm-1": "25 47 66 90 102 230 477 566 592 816 825 878 1963 2066 2175", "structure_Å": "Si1 0.00 0.00 4.20; H2 -0.64 0.23 5.53; H3 0.06 -1.45 3.82; H4 -0.68 0.84 3.15; Cl5 1.96 0.72 4.37; Pt(l) 2.98 -0.32 2.05"}}, "notes": ["SiH3Cl* is bound differently on the clean face (no bond to the slab), so the two faces' values are of unlike states.", "SiH3Cl* is taken as it lands from the gas, with no full bond from its Si to the slab. A form with one may be much lower, and may be the one in which it lands on another face.", "Past the top further bonds part, to give SiHCl* + 2 H*, so the path doesn't end at the equation's products.", "Where a top lies below the reactants or the products, the barrier is only the rise to the higher of those.", "In RPBE the reactant lies above the free molecule at this structure, so barriers and rates from that state mean little there."], "doubts": ["Some of these results are doubtful; see the notes after them."], "notes_on_the_results": {"doubts": ["In rev-vdW-DF2 3 of 5 starts of SiH3Cl* didn't stay as they were. The lowest of those became SiHCl* + 2 H*, 1.88 eV below the given state, which may be short-lived.", "On PET-MAD 36 of 40 starts of SiH3Cl* broke up, so it may split as it lands. Its state is only the lowest that stayed whole.", "In rev-vdW-DF2 1 of 5 starts of SiH2Cl* didn't stay as they were. The lowest of those became SiHCl* + H*, 0.54 eV below the given state, which may be short-lived."]}, "run_times": ["a search for a fragment's layers with the learned potential PET-MAD (128 atoms): 9,086 s on 16 vCPUs (AMD EPYC).", "anneals by molecular dynamics, and relaxations with a learned potential, and not DFT (124 atoms): 121 s on one shared H100.", "relaxations with a learned potential, and not DFT (124 atoms): 1 s on one shared H100.", "rev-vdW-DF2 relaxation of a slab in our DFT code, 4 runs (124 atoms): 258 to 484 s each on 16 vCPUs (AMD EPYC).", "rev-vdW-DF2 single point on a slab in our DFT code, with a search for lower electronic states, 4 runs (124 to 129 atoms): 82 to 1,481 s each on 16 vCPUs (AMD EPYC, Intel Xeon).", "a search for a fragment's poses with the learned potential PET-MAD (129 atoms): 561 s on 16 vCPUs (Intel Xeon).", "a search for a step's saddles with the learned potential PET-MAD (129 atoms): 2,205 s on 16 vCPUs (Intel Xeon).", "rev-vdW-DF2 search for a saddle and its ends in our DFT code, with the learned potential PET-MAD choosing the steps (129 atoms): 5,140 s on 16 vCPUs (AMD EPYC).", "r²SCAN+rVV10 single point on a slab in our DFT code, with a search for lower electronic states, 2 runs (124 to 129 atoms): 298 to 641 s each on 16 vCPUs (AMD EPYC, Intel Xeon).", "optB88-vdW single point on a slab in our DFT code, with a search for lower electronic states, 2 runs (124 to 129 atoms): 88 to 150 s each on 16 vCPUs (Intel Xeon).", "RPBE single point on a slab in our DFT code, with a search for lower electronic states, 2 runs (124 to 129 atoms): 66 to 108 s each on 16 vCPUs (Intel Xeon).", "rev-vdW-DF2 force constants of an adsorbate by finite differences in our DFT code (129 atoms): 2,772 s on 16 vCPUs (Intel Xeon)."]}